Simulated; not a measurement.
{"formula": "CsEuTe3O8", "space_group": "P-1", "property": "relaxed structure and formation energy", "method": {"name": "r²SCAN", "program": "dft", "known_error": "On oxides and halides in our tests, it missed measured formation enthalpies by 0.07 eV per atom and volumes by 1% on average. Its competing phases and elements may have used any of our builds. Put on one zero, their energies agreed within 0.13 meV per atom in nine of ten, but about one magnetic run in fifty ended in another state."}, "notes": ["A learned potential took the relaxation's first steps, and DFT finished it. No distortion of lower symmetry was looked for, except any that an order of spins or orbitals brings, so the crystal may be unstable against one.", "The values with spin–orbit coupling rest on a further run, with no atom moved and the spins started along c. All the others leave it out.", "The hull is built from a list of measured and predicted phases of these elements, in the same method. Most of those were relaxed by a learned potential and then loosely by DFT, which in a few left the potential's cell as it was.", "A label such as Eu1 counts that element's sites, in the structure's order.", "r²SCAN puts Eu's filled 4f levels too high, which narrows the gap of a compound of divalent Eu or closes it, and its volume can be 5% too small. It also binds trivalent Eu too weakly, by about 0.6 eV for each Eu atom beyond its usual error, in our test against measurement.", "Beside the open 4f shell of trivalent Ce, Eu or Yb, the gap in r²SCAN usually opens at the 4f levels, and was 4 to 8 times too narrow in our tests on five oxides.", "r²SCAN can choose the wrong magnetic order, or give one to a crystal that really has none."], "caution": "Some of these results are doubtful; see the notes after them.", "values": {"formation_energy_eV_per_atom": -1.678, "energy_above_hull_meV_per_atom": 0, "cohesive_energy_eV_per_atom": 4.17, "band_gap_eV": 0.25, "gap_is_direct": true, "least_direct_gap_eV": 0.25, "density_g_per_cm3": 5.61, "volume_Å3_per_atom": 18.13, "magnetic_order": "ferromagnetic", "kind_of_order_is_decided_in_this_method": false, "net_moment_μB_per_formula_unit": 6.0, "formation_energy_with_spin_orbit_eV_per_atom": -1.671, "band_gap_with_spin_orbit_eV": 0.26, "dimensions_of_bonding": 3, "is_polar": false, "nearest_neighbours_Å": {"Te–O": 1.85, "Eu–O": 2.3, "Cs–O": 3.11}, "neighbours": {"Cs": "13 O at 3.11 to 3.89 Å", "Eu1": "6 O (4 at 2.34 and 2 at 2.37 Å) [EuO₆ octahedron, angles 86 to 94°]", "Eu2": "6 O (2 at 2.30, 2 at 2.31 and 2 at 2.32 Å) [EuO₆ octahedron]", "Te1 and Te2": "4 O (3 at 1.85 to 1.99 and 1 at 2.41 to 2.42 Å) [TeO₃ trigonal pyramid]", "Te3": "4 O (2 at 1.85 to 1.88 and 2 at 2.11 to 2.15 Å, the nearest two 101° apart)", "O1, O3 and O5": "1 Te at 1.87 to 1.88 Å, 1 Eu at 2.34 to 2.37 Å and 1 Cs at 3.28 to 3.34 Å", "O2, O7 and O8": "1 Te at 1.85 to 1.86 Å, 1 Eu at 2.30 to 2.32 Å and 3 Cs (1 at 3.11 to 3.15 and 2 at 3.72 to 3.89 Å)", "O4": "3 Te (1 at 1.99, 1 at 2.11 and 1 at 2.42 Å, the nearest two 119° apart) and 1 Cs at 3.49 Å", "O6": "3 Te (1 at 1.99, 1 at 2.15 and 1 at 2.41 Å, the nearest two 120° apart)"}, "shortest_distances_of_other_pairs_Å": {"Cs–Te": 4.34}, "lowest_mixture_of_other_formulas": [{"formula": "Eu2Te4O11", "space_group": "C2/c", "share_of_atoms": 0.654, "formation_energy_eV_per_atom": -1.776, "structure_is_from": "the Materials Project"}, {"formula": "Cs2Te2O5", "space_group": "Pbca", "share_of_atoms": 0.346, "formation_energy_eV_per_atom": -1.461, "structure_is_from": "the Materials Project"}], "energy_above_that_mixture_meV_per_atom": -11}, "structure": {"cell": {"a": 7.397, "b": 7.431, "c": 10.662, "alpha": 69.71, "beta": 70.32, "gamma": 61.19}, "sites": [["Cs", "2i", 0.1431, 0.1407, 0.5722], ["Eu", "1a", 0, 0, 0], ["Eu", "1h", 0.5, 0.5, 0.5], ["Te", "2i", 0.0836, 0.5449, 0.8233], ["Te", "2i", 0.4259, 0.9622, 0.1813], ["Te", "2i", 0.4443, 0.4301, 0.1789], ["O", "2i", 0.0502, 0.2981, 0.8539], ["O", "2i", 0.1643, 0.6007, 0.6342], ["O", "2i", 0.1921, 0.9608, 0.1506], ["O", "2i", 0.273, 0.2518, 0.2156], ["O", "2i", 0.301, 0.8043, 0.8541], ["O", "2i", 0.3782, 0.3942, 0.8511], ["O", "2i", 0.4012, 0.8406, 0.3665], ["O", "2i", 0.4018, 0.39, 0.3662]], "relaxed_in": "r²SCAN", "before_relaxation": {"source": "a guess, made by putting other elements into another crystal's structure, and relaxing or resizing it with learned potentials", "space_group": "R-3", "cell": {"a": 7.4, "c": 29.634}, "sites": [["Cs", "6c", 0, 0, 0.1421], ["Eu", "3a", 0, 0, 0], ["Eu", "3b", 0, 0, 0.5], ["Te", "18f", 0.0012, 0.4996, 0.9392], ["O", "6c", 0, 0, 0.2629], ["O", "6c", 0, 0, 0.3866], ["O", "18f", 0.0057, 0.2537, 0.9508], ["O", "18f", 0.0317, 0.5241, 0.123]]}}, "notes_on_the_results": {"notes": ["The crystal's relaxation began in space group R-3 with 26 atoms in the primitive cell, and didn't keep that symmetry.", "Through its 6 O, each Eu shares corners with 6 Te. Through its 4 O, each Te shares corners with 2 Eu and 4 Te (Te–O–Te 115 to 120°). That count leaves out Cs.", "The formation energy is relative to bcc Cs, distorted bcc Eu (antiferromagnetic in r²SCAN), trigonal Te and O₂ molecules.", "Another structure of this formula, one built by analogy with a form of CsYTe₃O₈, in space group R-3, lies 1 meV per atom above the crystal, which counts as a tie, and its volume is about 2% smaller.", "Its Eu has a moment of about 6 μB, which marks it as trivalent, or nearly so. The real trivalent ion has no moment in its ground state, since its orbital moment, which is left out here, cancels its spin. r²SCAN also puts its one empty majority-spin 4f level at or just above the Fermi level, which closes any real gap or makes it far too narrow.", "The magnetic order is undecided, since the lowest states are too close to rank with confidence.", "The starting structure's symmetry leaves electrons in a partly filled degenerate level, so strains that split it were tried too, and led to this state.", "Spin–orbit coupling, which the search of orders leaves out, splits an f shell's levels by itself, so the real crystal may gain nothing by distorting.", "The band gap is direct, at the zone-boundary point k = (0, 0.5, 0). Both edges of the gap belong to the majority spin. The conduction bands are as low at the zone-boundary point k = (0, 0, 0.5), to within 0.01 eV. Here k is in the reciprocal axes of the conventional cell.", "Spin–orbit coupling changes the gap by at most a third, and on average narrows the direct gaps by under a third of the least one, so the bands are taken not to be inverted by it."]}, "run_times": {"relaxation_and_ground_state": ["The learned potential PET-OMat, first guess at the structure, which DFT may not use (26 atoms): 12 s on 4 vCPUs (AMD EPYC).", "r²SCAN single point (26 atoms, 25 k-points, spin-polarised): 2.0 min on 4 vCPUs (Intel Xeon).", "r²SCAN single point, 8 runs (spin-polarised): from 28 s (26 atoms, 49 k-points, light settings) to 9.0 min (52 atoms, 49 k-points, light settings) on 16 vCPUs (Intel Xeon), summing to 18 min.", "r²SCAN relaxation (26 atoms, 81 k-points, spin-polarised, 10 steps): 11 min on 16 vCPUs (Intel Xeon).", "r²SCAN single point, 20 runs (spin-polarised): from 41 s (52 atoms, 40 k-points, light settings) to 5.7 min (104 atoms, 32 k-points, light settings) on 16 vCPUs (Intel Xeon), summing to 41 min.", "r²SCAN relaxation, 3 runs (spin-polarised): from 7.9 min (52 atoms, 24 k-points, 13 steps) to 15 min (26 atoms, 100 k-points, 16 steps) on 16 vCPUs (Intel Xeon), summing to 38 min.", "r²SCAN single point with band energies, 3 runs (26 atoms, spin-polarised): from 51 s (32 k-points, bands at 16 k-points) to 4.3 min (100 k-points, bands at 191 k-points) on 16 vCPUs (Intel Xeon), summing to 7.7 min.", "r²SCAN+SOC single point with band energies, 2 runs (26 atoms, 32 k-points): 2.6 min (bands at 16 k-points) and 2.8 min (with a search for the band edges over many further k-points) on 16 vCPUs (Intel Xeon).", "Together these used 32 vCPU-hours."]}}